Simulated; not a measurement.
{"formula": "LaCoRhAs2", "space_group": "P4/nmm", "property": "relaxed structure and formation energy", "method": {"name": "r²SCAN", "program": "dft", "known_error": "On compounds other than oxides and halides in our tests, it missed measured formation enthalpies by 0.06 eV per atom and volumes by 1.6% on average. Its competing phases and elements may have used one too. Put on one zero, their energies agreed within 0.13 meV per atom in nine of ten, but about one magnetic run in fifty ended in another state."}, "notes": ["A learned potential took the relaxation's first steps, and DFT finished it. No distortion of lower symmetry was looked for, except any that an order of spins or orbitals brings, so the crystal may be unstable against one.", "The hull is built from a list of measured and predicted phases of these elements, in the same method. Most of those were relaxed by a learned potential and then loosely by DFT, which in a few left the potential's cell as it was.", "In our tests the cohesive energies of 22 transition metals missed by 0.4 eV per atom on average, and a compound carries its elements' errors in proportion.", "The states at the Fermi level are averaged over about 0.1 eV.", "A label such as As1 counts that element's sites, in the structure's order.", "Our list of phases has no other structure of this formula, so none was compared.", "r²SCAN puts the magnetic metals Cr, Fe and Co too low in energy beside many of their compounds, so one that has been made can seem unstable, most of all where that element is among its competing phases. In our tests, the formation energies of CoSb, Co₂P, Zr₂Co, HfCo₂, FeGe, FeSi and Cr₃Si lay about 0.1 to 0.2 eV per atom above measured ones, but those of Pt's alloys with Cr or Fe (CrPt₃, FePt, FePt₃ and Fe₃Pt) lay about as far below."], "structure": {"origin_choice": 2, "cell": {"a": 4.241, "c": 9.635}, "sites": [["La", "2c", 0.25, 0.25, 0.2592], ["Co", "2c", 0.25, 0.25, 0.6071], ["Rh", "2a", 0.75, 0.25, 0], ["As", "2b", 0.75, 0.25, 0.5], ["As", "2c", 0.25, 0.25, 0.8521]], "relaxed_in": "r²SCAN", "before_relaxation": {"source": "a guess, made by putting other elements into another crystal's structure, and relaxing or resizing it with learned potentials", "space_group": "P4/nmm", "origin_choice": 2, "cell": {"a": 4.23, "c": 9.7}, "sites": [["La", "2c", 0.25, 0.25, 0.2596], ["Co", "2c", 0.25, 0.25, 0.6089], ["Rh", "2a", 0.75, 0.25, 0], ["As", "2b", 0.75, 0.25, 0.5], ["As", "2c", 0.25, 0.25, 0.8515]]}}, "values": {"formation_energy_eV_per_atom": -0.929, "energy_above_hull_meV_per_atom": 30, "cohesive_energy_eV_per_atom": 4.9, "band_gap_eV": 0.0, "states_at_fermi_level_per_eV_per_atom": 0.47, "unenhanced_sommerfeld_coefficient_mJ_per_K2_per_mol_of_atoms": 1.11, "density_g_per_cm3": 8.64, "volume_Å3_per_atom": 17.33, "magnetic_order": "none", "dimensions_of_bonding": 3, "is_polar": false, "nearest_neighbours_Å": {"Co–As": 2.36, "Rh–As": 2.55, "La–As": 3.14}, "neighbours": {"La": "8 As (4 at 3.14 and 4 at 3.18 Å), 5 Co (4 at 3.26 and 1 at 3.35 Å) and 4 Rh at 3.28 Å [1 more As at 3.92 Å]", "Co": "5 As at 2.36 Å and 5 La (4 at 3.26 and 1 at 3.35 Å) [distorted CoAs₅ square pyramid]", "Rh": "4 As at 2.55 Å, 4 Rh at 3.00 Å and 4 La at 3.28 Å [RhAs₄ tetrahedron]", "As1": "4 Co at 2.36 Å and 4 La at 3.14 Å", "As2": "1 Co at 2.36 Å, 4 Rh at 2.55 Å and 4 La at 3.18 Å"}, "shortest_distances_of_other_pairs_Å": {"Co–Co": 3.64}, "lowest_mixture_of_other_formulas": [{"formula": "LaRh2As2", "space_group": "P4/nmm", "share_of_atoms": 0.333, "formation_energy_eV_per_atom": -1.066, "structure_is_from": "the Materials Project"}, {"formula": "LaAs", "space_group": "Fm-3m", "share_of_atoms": 0.267, "formation_energy_eV_per_atom": -1.838, "structure_is_from": "the Materials Project"}, {"formula": "RhAs2", "space_group": "P2_1/c", "share_of_atoms": 0.2, "formation_energy_eV_per_atom": -0.568, "structure_is_from": "the Materials Project"}, {"formula": "Co", "share_of_atoms": 0.2}], "energy_above_that_mixture_meV_per_atom": 30}, "notes_on_the_results": {"notes": ["Through its 8 As, La shares faces with 4 La and 5 Co, edges with 4 La and 4 Rh, and corners with 4 La, 4 Co and 8 Rh. Through its 5 As, Co shares faces with 5 La, edges with 4 Co, and corners with 4 La, 4 Co (Co–As–Co 128°) and 4 Rh. Through its 4 As, Rh shares edges with 4 La and 4 Rh, and corners with 8 La, 4 Co and 4 Rh (Rh–As–Rh 112°).", "The formation energy is relative to double hcp La, ferromagnetic fcc Co (lower in r²SCAN than its usual form), fcc Rh and black As (not its usual form).", "The relaxed crystal is itself among the listed phases, one built by analogy with a form of LaNiRhAs₂.", "No lower state came from starting with parallel or opposed spins."]}, "run_times": {"relaxation_and_ground_state": ["The learned potential PET-OMat, first guess at the structure, which DFT may not use (10 atoms): 14 s on 4 vCPUs (AMD EPYC).", "r²SCAN single point, 7 runs (10 atoms): from 17 s (64 k-points, spin-polarised) to 46 s (256 k-points, spin-polarised, light settings) on 4 vCPUs (AMD EPYC), summing to 3.2 min.", "r²SCAN single point, 4 runs (20 atoms, 128 k-points, spin-polarised, light settings): 15 to 31 s each on 16 vCPUs (AMD EPYC), summing to 97 s.", "r²SCAN relaxation (10 atoms, 256 k-points, 6 steps): 12 s on 16 vCPUs (AMD EPYC).", "r²SCAN single point with band energies (10 atoms, 256 k-points, bands at 144 k-points): 15 s on 16 vCPUs (Intel Xeon).", "Together these used 47 vCPU-minutes."]}}